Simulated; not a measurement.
{"formula": "La2NiPt3Si4", "space_group": "P-4m2", "property": "electron–phonon coupling and superconductivity", "method": {"name": "Harmonic phonons and their coupling to the electrons by linear response in r²SCAN, without spin–orbit coupling, and then the isotropic Eliashberg equations, with an assumed μ* of 0.13, the conventional value (arXiv:cond-mat/9604124), which we take at the phonons' root mean square energy", "program": "dft", "known_error": "In our tests on 39 superconductors it gave 0.3 to 5.5 times the measured transition temperature, and typically 1.3 times, on 20 its λ was typically 1.5 times the value inferred from experiment, and a few metals that hardly superconduct, or don't, got transitions of up to 12 K."}, "notes": ["The mesh of phonons stands for a supercell 12 Å wide. The electrons' smearing of 0.4 eV, with which the phonons were calculated, can hide a weak charge-density wave. For the sums over the Fermi surface, the phonons and their coupling were interpolated onto a much denser mesh.", "Spin–orbit coupling is left out, which may matter with Pt.", "Our own script gets the gap at 0 K, which is Δ and not 2Δ, from the isotropic transition by Mitrović's fit, the coherence length from that gap, and the penetration depth from λ and the plasma energy, as means over directions for a crystal without defects."], "caution": "Some of these results are doubtful; see the notes after them.", "values": {"electron_phonon_coupling_lambda": 0.9, "lambda_by_the_element_that_moves": {"La": 0.13, "Ni": 0.15, "Pt": 0.43, "Si": 0.2}, "three_lowest_branches_share_of_lambda_percent": 44, "most_strongly_coupled_share_of_the_zone_that_gives_half_of_lambda_percent": 38, "superconducting_temperature_K": 5.4, "superconducting_temperature_at_other_mu_star_K": {"0.10": 6.7, "0.16": 4.2}, "superconducting_temperature_anisotropic_K": 6.2, "superconducting_temperature_by_mcmillans_formula_K": 5.9, "superconducting_temperature_by_allen_and_dynes_formula_K": 6.3, "superconducting_gap_meV": 0.87, "gap_spread_percent": 81, "london_penetration_depth_nm": 63, "coherence_length_nm": 59, "sommerfeld_coefficient_with_phonon_enhancement_mJ_per_K2_per_mol_of_formula_units": 26, "states_of_both_spins_at_fermi_level_per_eV_per_atom": 0.59, "plasma_energy_eV": 4.3, "root_mean_square_fermi_speed_1e6_m_per_s": 0.46, "coupling_weighted_logarithmic_mean_phonon_energy_meV": 10, "coupling_weighted_root_mean_square_phonon_energy_meV": 17, "lambda_times_mean_square_phonon_energy_meV2": 260, "phonon_energy_below_which_half_of_lambda_lies_meV": 9.3, "highest_phonon_energy_meV": 42}, "structure": {"cell": {"a": 4.258, "c": 9.852}, "sites": [["La", "2g", 0, 0.5, 0.2507], ["Ni", "1a", 0, 0, 0], ["Pt", "1b", 0.5, 0.5, 0], ["Pt", "2g", 0, 0.5, 0.6227], ["Si", "1c", 0.5, 0.5, 0.5], ["Si", "1d", 0, 0, 0.5], ["Si", "2g", 0, 0.5, 0.8775]], "relaxed_in": "r²SCAN", "starting_structure": "a calculated one from the Alexandria database"}, "ground_state": {"method": "r²SCAN", "program": "dft", "energy_above_hull_meV_per_atom": 0, "magnetic_order": "none"}, "notes_on_the_results": {"notes": ["The density of states is averaged over much less than 0.1 eV, and a mean over that range differs from it.", "The anisotropic transition temperature is from equations that let the gap vary over the Fermi surface, and follow the density of states away from the Fermi level. At a quarter of that temperature, the middle 90% of the states at the Fermi level have gaps of 0.66 to 1.41 meV, a spread of 81% of their mean.", "With an eighth of the points on the mesh for the Fermi surface, λ comes out within 1%, and the transition within 0.1 K. The full mesh's density of states is within 3% of the converged one. The phonons' own mesh wasn't refined. At q = (0, 0, 0.5), q = (0.5, 0, 0.5) and q = (0.5, 0.5, 0.5) in the reciprocal axes of the cell that is given, where a distortion would double the primitive cell, the phonons are merely interpolated, so an instability there could be missed."]}, "run_times": {"this_property": ["r²SCAN single point, 2 runs (10 atoms): 15 s (64 k-points) and 43 s (486 k-points) on 4 vCPUs (Intel Xeon).", "r²SCAN relaxation (10 atoms, 216 k-points, 2 steps): 21 s on 4 vCPUs (Intel Xeon).", "r²SCAN DFPT electron–phonon coupling with its ground state, Boltzmann resistivity and Eliashberg equations (10 atoms, 216 k-points, 8-point q-mesh, 4,096-point fine k- and q-mesh): 38 min on 60 vCPUs (Intel Xeon).", "Together these used 38 vCPU-hours."]}}